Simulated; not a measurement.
{"formula": "K3Sc3TcO8", "space_group": "R-3m", "property": "relaxed structure and formation energy", "method": {"name": "r²SCAN", "program": "dft", "known_error": "On oxides and halides in our tests, it missed measured formation enthalpies by 0.07 eV per atom and volumes by 1% on average. Its competing phases and elements may have used any of our builds. Put on one zero, their energies agreed within 0.13 meV per atom in nine of ten, but about one magnetic run in fifty ended in another state."}, "notes": ["A learned potential took the relaxation's first steps, and DFT finished it. No distortion of lower symmetry was looked for, except any that an order of spins or orbitals brings, so the crystal may be unstable against one.", "The hull is built from a list of measured and predicted phases of these elements, in the same method. Most of those were relaxed by a learned potential and then loosely by DFT, which in a few left the potential's cell as it was.", "In our tests the cohesive energies of 22 transition metals missed by 0.4 eV per atom on average, and a compound carries its elements' errors in proportion.", "The density takes Tc's mass number as 98.", "A label such as O1 counts that element's sites, in the structure's order.", "The formation energy is relative to bcc K, hcp Sc (ferromagnetic in r²SCAN, unlike the real metal; the moments lower that metal by about 40 meV per Sc atom), hcp Tc and O₂ molecules.", "Our list of phases has no other structure of this formula, so none was compared.", "Technetium has no stable isotope, so this crystal is radioactive.", "Its gap is called direct or indirect in the zone of the magnetic cell, which is twice as large as the crystal's primitive cell and folds its bands.", "r²SCAN can choose the wrong magnetic order, or give one to a crystal that really has none."], "caution": "Some of these results are doubtful; see the notes after them.", "structure": {"cell": {"a": 6.327, "c": 18.515}, "sites": [["K", "9d", 0.5, 0, 0.5], ["Sc", "9e", 0.5, 0, 0], ["Tc", "3a", 0, 0, 0], ["O", "6c", 0, 0, 0.2757], ["O", "18h", 0.1606, 0.8394, 0.057]], "relaxed_in": "r²SCAN", "before_relaxation": {"source": "a calculated one from the Alexandria database", "space_group": "R-3m", "cell": {"a": 6.388, "c": 18.703}, "sites": [["K", "9d", 0.5, 0, 0.5], ["Sc", "9e", 0.5, 0, 0], ["Tc", "3a", 0, 0, 0], ["O", "6c", 0, 0, 0.2758], ["O", "18h", 0.1611, 0.8389, 0.0571]]}}, "values": {"formation_energy_eV_per_atom": -2.795, "energy_above_hull_meV_per_atom": 0, "cohesive_energy_eV_per_atom": 5.7, "band_gap_eV": 1.99, "gap_is_direct": false, "least_direct_gap_eV": 2.17, "density_g_per_cm3": 3.71, "volume_Å3_per_atom": 14.27, "magnetic_order": "antiferromagnetic", "kind_of_order_is_decided_in_this_method": true, "net_moment_μB_per_formula_unit": 0.0, "dimensions_of_bonding": 3, "is_polar": false, "nearest_neighbours_Å": {"Tc–O": 2.05, "Sc–O": 2.12, "K–O": 2.71}, "neighbours": {"K": "6 O (4 at 2.71 and 2 at 2.72 Å)", "Sc": "6 O (2 at 2.12 and 4 at 2.14 Å) [ScO₆ octahedron, angles 80 to 100°]", "Tc": "6 O at 2.05 Å [TcO₆ octahedron, angles 84 to 96°]", "O1": "3 Sc at 2.12 Å and 3 K at 2.72 Å", "O2": "1 Tc at 2.05 Å, 2 Sc at 2.14 Å and 2 K at 2.71 Å"}, "shortest_distances_of_other_pairs_Å": {"K–K": 3.16, "Sc–Sc": 3.16, "Sc–Tc": 3.16, "K–Sc": 3.59, "K–Tc": 3.59}, "lowest_mixture_of_other_formulas": [{"formula": "KScO2", "space_group": "R-3m", "share_of_atoms": 0.554, "formation_energy_eV_per_atom": -3.025, "structure_is_from": "the Materials Project"}, {"formula": "K2TcO4", "space_group": "C2/m", "share_of_atoms": 0.179, "formation_energy_eV_per_atom": -1.853, "structure_is_by_analogy": true}, {"formula": "Sc2O3", "space_group": "Ia-3", "share_of_atoms": 0.154, "formation_energy_eV_per_atom": -3.857, "structure_is_from": "the Materials Project"}, {"formula": "KTc4O6", "space_group": "P4/mbm", "share_of_atoms": 0.113, "formation_energy_eV_per_atom": -1.58, "structure_is_by_analogy": true}], "energy_above_that_mixture_meV_per_atom": -15}, "notes_on_the_results": {"notes": ["Through its 6 O, Sc shares edges with 4 Sc and 2 Tc. Through its 6 O, Tc shares edges with 6 Sc. That count leaves out K.", "Without a U, the gap in r²SCAN of a compound with moments on an open d shell can be several times too narrow."]}, "run_times": {"relaxation_and_ground_state": ["The learned potential PET-MAD, first guess at the structure, which DFT may not use (15 atoms): 8 s on 4 vCPUs (AMD EPYC).", "r²SCAN single point, 7 runs: from 4 s (15 atoms, 32 k-points, light settings) to 31 s (30 atoms, 16 k-points, spin-polarised, light settings) on 4 vCPUs, summing to 2.1 min.", "r²SCAN single point (30 atoms, 100 k-points, spin-polarised): 65 s on 16 vCPUs (Intel Xeon).", "r²SCAN relaxation (15 atoms, 50 k-points, spin-polarised, 5 steps): 9 s on 16 vCPUs (Intel Xeon).", "r²SCAN single point with band energies, 2 runs (30 atoms, 100 k-points, spin-polarised): 61 s (bands at 42 k-points) and 81 s (bands at 73 k-points) on 16 vCPUs (Intel Xeon).", "Together these used 67 vCPU-minutes."]}}